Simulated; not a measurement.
{"formula": "Li2CuPtO4", "space_group": "P2/m", "property": "relaxed structure and formation energy", "method": {"name": "r²SCAN+U (U = 3 eV on Cu)", "program": "our DFT code", "known_error": "On oxides, oxysalts and halides of mono- and divalent Cu in our tests, each left out of the fit of its elements' energies, it missed measured formation enthalpies by 0.02 eV per atom on average. Its competing phases and elements may have used any of our builds. Put on one zero, their energies agreed within 0.13 meV per atom in nine of ten, but about one magnetic run in fifty ended in another state."}, "notes": ["A learned potential took the relaxation's first steps, and DFT finished it. No distortion of lower symmetry was looked for, except any that an order of spins or orbitals brings, so the crystal may be unstable against one.", "The values with spin–orbit coupling rest on a further run, with no atom moved and the spins started along c. All the others leave it out. In our tests on six compounds, our DFT code and VASP differed by 0.01 eV per atom on average in the coupling's effect on the formation energy.", "The hull is built from a list of measured and predicted phases of these elements, in the same method. Most of those were relaxed by a learned potential and then loosely by DFT, which in a few left the potential's cell as it was.", "The energies of the metals with a U, and of O₂, F₂ and Cl₂, each have a shift that is fitted to measured formation enthalpies.", "A label such as Li1 counts that element's sites, in the structure's order.", "The formation energy is relative to bcc Li, Cu's fitted energy, fcc Pt and O₂'s fitted energy.", "Our list of phases has no other structure of this formula, so none was compared.", "Its gap is called direct or indirect in the zone of the magnetic cell, which is twice as large as the crystal's primitive cell and folds its bands.", "In our tests on ten oxides and oxychlorides of divalent Cu, the gap in r²SCAN with a U missed measured ones by 0.4 eV on average, and was from 1.0 too narrow to 0.4 too wide.", "r²SCAN+U can choose the wrong magnetic order, or give one to a crystal that really has none.", "Where Cu is beyond divalent, the gap and the moments can be false: r²SCAN with a U gave both to LaCuO₃, whose films are paramagnetic metals (Wang et al., arXiv:2504.07369, 2025)."], "caution": "Some of these results are doubtful; see the notes after them.", "values": {"formation_energy_eV_per_atom": -1.349, "energy_above_hull_meV_per_atom": 31, "band_gap_eV": 1.69, "gap_is_direct": false, "least_direct_gap_eV": 1.91, "density_g_per_cm3": 7.28, "volume_Å3_per_atom": 9.59, "magnetic_order": "antiferromagnetic", "kind_of_order_is_decided_in_this_method": true, "net_moment_μB_per_formula_unit": 0.0, "formation_energy_with_spin_orbit_eV_per_atom": -1.36, "band_gap_with_spin_orbit_eV": 1.69, "dimensions_of_bonding": 3, "is_polar": false, "nearest_neighbours_Å": {"Cu–O": 1.98, "Pt–O": 2.03, "Li–O": 2.09}, "neighbours": {"Li1": "6 O (2 at 2.09 and 4 at 2.14 Å) [LiO₆ octahedron, angles 84 to 96°]", "Li2": "6 O (4 at 2.09 and 2 at 2.57 Å) [LiO₆ octahedron, uneven bonds, angles 84 to 96°]", "Cu": "6 O (4 at 1.98 and 2 at 2.51 Å) [CuO₆ octahedron, uneven bonds, angles 80 to 100°]", "Pt": "6 O at 2.03 Å [PtO₆ octahedron]", "O1": "2 Pt at 2.03 Å, 3 Li at 2.09 Å and 1 Cu at 2.51 Å", "O2": "2 Cu at 1.98 Å, 1 Pt at 2.03 Å and 3 Li (2 at 2.14 and 1 at 2.57 Å)"}, "shortest_distances_of_other_pairs_Å": {"Li–Cu": 2.85, "Li–Pt": 2.85, "Li–Li": 2.93, "Cu–Cu": 2.93, "Pt–Pt": 2.93, "Cu–Pt": 3.13}, "lowest_mixture_of_other_formulas": [{"formula": "Li2PtO3", "space_group": "C2", "share_of_atoms": 0.75, "formation_energy_eV_per_atom": -1.569, "structure_is_from": "the Materials Project"}, {"formula": "CuO", "space_group": "C2/c", "share_of_atoms": 0.25, "formation_energy_eV_per_atom": -0.813, "structure_is_from": "the Materials Project"}], "energy_above_that_mixture_meV_per_atom": 31}, "structure": {"cell": {"a": 5.278, "b": 2.934, "c": 5.697, "beta": 119.56}, "sites": [["Li", "1a", 0, 0, 0], ["Li", "1h", 0.5, 0.5, 0.5], ["Cu", "1c", 0, 0, 0.5], ["Pt", "1e", 0.5, 0.5, 0], ["O", "2m", 0.4544, 0, 0.2216], ["O", "2n", 0.0601, 0.5, 0.7571]], "relaxed_in": "r²SCAN+U (U = 3 eV on Cu)", "before_relaxation": {"source": "a calculated one from the Alexandria database", "space_group": "P2/m", "cell": {"a": 5.401, "b": 2.964, "c": 5.68, "beta": 116.71}, "sites": [["Li", "1a", 0, 0, 0], ["Li", "1h", 0.5, 0.5, 0.5], ["Cu", "1c", 0, 0, 0.5], ["Pt", "1e", 0.5, 0.5, 0], ["O", "2m", 0.4362, 0, 0.2166], ["O", "2n", 0.0806, 0.5, 0.7585]]}}, "notes_on_the_results": {"notes": ["Through its 6 O, Li1 shares edges with 6 Li, 2 Cu and 4 Pt, and corners with 6 Cu. Through its 6 O, Li2 shares edges with 6 Li, 4 Cu and 2 Pt, and corners with 6 Pt. Through its 6 O, Cu shares edges with 6 Li, 2 Cu and 4 Pt, and corners with 6 Li. Through its 6 O, Pt shares edges with 6 Li, 4 Cu and 2 Pt, and corners with 6 Li.", "Occupations of the d shells' natural orbitals, out of 1 for each spin, with U = 3 eV on Cu: Cu, majority 1.00 × 3, 0.99 × 2 and minority 1.00 × 3, 0.98, 0.38.", "The electrons with a U may settle in several states, and this is the lowest that a search found in this cell."]}, "run_times": {"relaxation_and_ground_state": ["The learned potential PET-MAD, first guess at the structure, which DFT may not use (8 atoms): 11 s on 4 vCPUs (AMD EPYC).", "Our DFT code, r²SCAN+U single point, 21 runs: from 9 s (8 atoms, 120 k-points, light settings) to 34 s (8 atoms, 480 k-points, spin-polarised) on 4 vCPUs (Intel Xeon), summing to 5.5 min.", "Our DFT code, r²SCAN+U single point, 4 runs (spin-polarised): from 6 s (8 atoms, 528 k-points) to 21 s (32 atoms, 32 k-points, light settings) on 16 vCPUs, summing to 53 s.", "Our DFT code, r²SCAN+U search for the lowest filling of the orbitals, 2 runs (spin-polarised, light settings): 11 s (16 atoms, 18 k-points) and 12 s (8 atoms, 45 k-points) on 4 vCPUs (Intel Xeon).", "Our DFT code, r²SCAN+U relaxation (8 atoms, 120 k-points, spin-polarised, 8 steps): 6 s on 16 vCPUs (AMD EPYC).", "Our DFT code, r²SCAN+U single point with band energies, 2 runs (16 atoms, 264 k-points, spin-polarised): 19 s (bands at 47 k-points) and 36 s (bands at 129 k-points) on 16 vCPUs (Intel Xeon).", "Our DFT code, r²SCAN+U single point with band energies (16 atoms, 40 k-points, bands at 15 k-points, spin-polarised): 19 s on 4 vCPUs (Intel Xeon).", "Our DFT code, r²SCAN+U+SOC single point with band energies (16 atoms, 40 k-points, bands at 15 k-points): 13 s on 16 vCPUs (Intel Xeon).", "Together these used 59 vCPU-minutes."]}}